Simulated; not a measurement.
{"formula": "Sr3PdIn3", "space_group": "C2/m", "property": "Bader charges", "method": {"name": "r²SCAN, with Bader's analysis of the density", "program": "our DFT code", "known_error": "In our tests on over 100 crystals, our DFT code's and VASP's mean charges of an element differed by 0.01 e in the median, and by about 0.3 e at most, in perchlorates, where our DFT code's match a calculation with all the electrons."}, "notes": ["Sites are numbered by element in the order of the structure's list, and are given only where an element's atoms differ by 0.05 e or more.", "A Bader charge is not an oxidation state: in a salt it's usually smaller, and in an alloy it also counts how the atoms share the space.", "Our own script averages the atoms' charges, and gives any maximum of the density on a bond between two like atoms of a non-metal or metalloid to those atoms.", "Electrons between the atoms, as in an electride, count as an atom's unless the density has a maximum there."], "values": {"mean_charges_e": {"Sr": 1.32, "Pd": -1.23, "In": -0.91}, "charges_of_unlike_sites_e": {"In1": -0.3, "In2": -1.3, "In3": -1.13}, "mean_basin_volumes_Å3": {"Sr": 22.6, "Pd": 30.2, "In": 40.5}}, "structure": {"cell": {"a": 12.396, "b": 4.375, "c": 16.909, "beta": 106.89}, "sites": [["Sr", "4i", 0.0129, 0, 0.388], ["Sr", "4i", 0.1152, 0, 0.9223], ["Sr", "4i", 0.2399, 0, 0.2395], ["Pd", "4i", 0.2888, 0, 0.6213], ["In", "4i", 0.32, 0, 0.4603], ["In", "4i", 0.3949, 0, 0.9208], ["In", "4i", 0.4747, 0, 0.7647]], "relaxed_in": "r²SCAN", "starting_structure": "a calculated one from the Alexandria database"}, "ground_state": {"method": "r²SCAN", "program": "our DFT code", "energy_above_hull_meV_per_atom": 29, "magnetic_order": "none"}, "run_times": {"this_property": ["Our DFT code, r²SCAN single point with Bader charges (14 atoms, 225 k-points): 16 s on 16 vCPUs (AMD EPYC)."]}}